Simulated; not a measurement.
{"formula": "C6H8N2O6", "space_group": "P-1", "property": "band gap under pressure", "method": {"name": "r²SCAN+rVV10, from cells of slightly less and more volume with the shape and atoms relaxed, at 0 K", "program": "dft", "known_error": "In our tests of r²SCAN on nine mostly stiff crystals without moments, the gap's dE/d ln V was on average 1.0 eV from the measured one and its dE/dP 7 meV per GPa, though a soft crystal's error per GPa can be many times that."}, "notes": ["Its molecules, chains or layers are only weakly bound to one another, so the modulus, and any slope per GPa, is rough.", "The remaining notes are on the crystal's structure and ground state.", "In a crystal of molecules, the gap in r²SCAN+rVV10 was typically 35 to 45% narrower than by G₀W₀ in our tests."], "caution": "Some of these results are doubtful; see the notes after them.", "values": {"gap_slope_with_pressure_meV_per_GPa": -65.3, "gap_slope_with_log_volume_eV": 1.05, "least_direct_gap_slope_with_log_volume_eV": 0.92, "hydrostatic_bulk_modulus_GPa": 16.1}, "structure": {"cell": {"a": 6.276, "b": 7.268, "c": 9.712, "alpha": 100.7, "beta": 95.54, "gamma": 112.83}, "sites": [["C", "2i", 0.0363, 0.0397, 0.1871], ["C", "2i", 0.2041, 0.1303, 0.8754], ["C", "2i", 0.2116, -0.0035, 0.2528], ["C", "2i", 0.2865, 0.3779, 0.2323], ["C", "2i", 0.3724, 0.868, 0.6165], ["C", "2i", 0.4267, 0.1622, 0.3089], ["H", "2i", 0.0545, 0.7196, 0.5042], ["H", "2i", 0.1435, 0.7081, 0.9308], ["H", "2i", 0.2076, 0.1766, 0.5743], ["H", "2i", 0.1813, 0.8418, 0.2594], ["H", "2i", 0.2271, 0.5313, 0.9408], ["H", "2i", 0.2843, 0.4155, 0.6025], ["H", "2i", 0.3191, 0.5323, 0.2222], ["H", "2i", 0.5204, 0.1879, 0.9719], ["O", "2i", 0.1698, 0.2812, 0.5419], ["O", "2i", 0.2011, 0.6974, 0.5451], ["O", "2i", 0.2505, 0.306, 0.8643], ["O", "2i", 0.2421, 0.6661, 0.9918], ["O", "2i", 0.3472, 0.0694, 0.9386], ["O", "2i", 0.3797, 0.0414, 0.6275], ["N", "2i", 0.0731, 0.2299, 0.176], ["N", "2i", 0.4646, 0.3526, 0.299]], "relaxed_in": "r²SCAN+rVV10", "starting_structure": "a measured one from the Crystallography Open Database"}, "ground_state": {"method": "r²SCAN+rVV10", "program": "dft", "energy_above_hull_meV_per_atom": 162, "band_gap_eV": 2.98, "magnetic_order": "none"}, "notes_on_the_results": {"notes": ["With 2% less and more volume (steps of 0.02 in ln V), and the shape and atoms relaxed, the pressure changes by +0.35 and −0.30 GPa, which is a bulk modulus of 16.1 GPa. Each 1% of volume changes a by 0.16%, b by 0.25% and c by 0.53%, and the angles too.", "The r²SCAN+rVV10 gap changes by −21 meV when squeezed and by +21 meV when stretched, so dE/d ln V is 1.05 eV and dE/dP is −65.3 meV per GPa.", "The least direct gap changes by −19 meV when squeezed and by +18 meV when stretched, so its dE/d ln V is 0.92 eV and its dE/dP is −57.0 meV per GPa.", "A slope of under 1 eV in the volume is within the method's error, so even its sign is unsure.", "The remaining notes are on the crystal's structure and ground state.", "Its volume ends 9% smaller and its cell's c ends 9% shorter than in the measured structure from which it began. The calculation leaves out thermal and zero-point expansion."]}, "run_times": {"this_property": ["r²SCAN+rVV10 relaxation in a fixed cell, 11 runs (44 atoms, 120 k-points): from 12 s (1 step) to 97 s (8 steps) on 16 vCPUs, summing to 9.4 min.", "r²SCAN+rVV10 single point with band energies, 3 runs (44 atoms, bands at 80 k-points): from 8 s (36 k-points) to 28 s (24 k-points) on 16 vCPUs, summing to 59 s.", "Together these used 2.8 vCPU-hours."]}}